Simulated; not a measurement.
{"material": "amorphous SiO₂/largely crystalline HfO₂ with an oxide layer of 75% Sc and 25% Al", "family": "dipole layers between amorphous silica and largely crystalline hafnia", "design": {"dopant": "Sc", "codopant": "Al", "share": 25}, "added_cations_1e14_per_cm2": {"Al": 1.81, "Sc": 5.44}, "method": "Learned potentials made this structure. NEP89 quenched the two films, and PET-MAD relaxed them, and then, with every mass set to 25 u, melted the middle of the stack at 5000 K, held it at 3200 K for 4.5 ps, cooled it to 1400 K in 9 ps and then to 100 K, and relaxed it. r²SCAN at 500 eV (PAW, Γ point, dipole correction) then relaxed it for up to 12 steps, towards 0.12 eV/Å. Atoms tagged 0 stayed where the potentials put them, and those tagged 2 moved as one body. The undoped stacks' and crystalline oxides' values were calculated beforehand in the DFT code, with the same PAW files. A threshold shift is the vacuum step of a blank, which is the same stack with a layer of HfO₂, less this stack's.", "check_against_measurements": "This method missed its check: for six elements, differences between mean shifts were 0.32 V off, where 0.25 was allowed and predicting no change gives 0.44. That supports a large change's direction, and not its size. The other quantities are unchecked. Measured with Al alone, in other stacks: +40 mV for each 10¹⁴/cm² (Suarez-Segovia et al., IEEE Electron Device Letters), and +0.12 V for 0.56 nm of its oxide (Zheng et al., IEEE Transactions on Electron Devices, 2022). Measured with Sc alone, in other stacks: −0.05 V for a whole film of its oxide, with fixed charge taken out (Adachi et al., ECS Transactions 11(4), 157, 2007).", "limits": "There is no silicon channel, gate metal or fixed charge, and the layer was put at the interface by hand. The potentials have no explicit long-range electrostatics. PET-MAD's energies favour large dipoles more than r²SCAN's do, so it probably exaggerates differences between layers. The slab's free faces can set its gap. The melt's height is fixed by an assumed volume for each oxide, which the added thickness mostly repeats.", "note": "This is one small glass. Its step scatters from glass to glass by 0.6 to 1.2 V, depending on the layer, so only the mean of many is a prediction. A state's shares are as the DFT code divides it among the atoms, and another division would give other shares.", "zero_of_the_shifts": "The blank only adds HfO₂ to HfO₂, which should shift nothing, yet its vacuum step lies 0.26 ± 0.05 V from that of the stack with no layer, for an unknown cause. So the zero of these shifts is unsure by about that much, and those from the blank were mostly more negative than the measured ones. This layer's mean shift is negative from the blank and positive from the stack with no layer, so the calculation doesn't show which way it moves a threshold.", "threshold_shift_of_all_cells_V": {"mean": -0.063, "standard_error": 0.067, "cells": 127, "mean_from_the_stack_with_no_layer": 0.198}, "r2SCAN": {"vacuum_step_hafnia_less_silica_eV": -1.703, "slab_gap_eV": 4.115, "highest_filled_state_shares": {"O": 0.95, "Si": 0.03, "Hf": 0.01, "Al": 0.0, "Sc": 0.01}, "lowest_empty_state_shares": {"O": 0.41, "Si": 0.0, "Hf": 0.52, "Al": 0.01, "Sc": 0.07}, "threshold_shift_V": 0.727, "largest_force_left_eV_per_angstrom": 0.231, "dopants": {"Al": {"effective_coordination_number": 4.48, "oxygen_bond_angstrom": 1.795, "share_of_its_oxygens_on_Si": 0.5, "share_of_its_oxygens_on_Hf": 0.88}, "Sc": {"effective_coordination_number": 4.32, "oxygen_bond_angstrom": 2.027, "share_of_its_oxygens_on_Si": 0.68, "share_of_its_oxygens_on_Hf": 0.41}}, "Si_O_Si_bridges": 38, "oxygens_on_one_Si": 20, "O_O_bonds": 0}, "structure_from_the_learned_potentials": {"cell_angstrom": [10.5, 10.5, 29.0], "elements": "O O O O O O Si O Si Si Si O O O O O Si Si Si O O O O O O Si Si Si O O O Si O O O O Si O O O O Si O O O O Si Si O O Si Si O O Si O O O O O Si Si Si Si O O O Si O O O Si O O Hf O O Hf O Hf O O O Hf O Hf O O O O Hf O Hf Hf Hf Hf O O O O O O Hf O O O Hf O Hf O O O O Hf O O Hf Hf O O O Hf O O Hf O Hf O O O Hf Hf O O O Hf Hf O O O O Hf O O O O O Al O Sc Sc Al O O O Sc O O Sc O O Sc Sc O", "tags": "10111001101101000101001001100010000101111001000010001111001111100101010121112212222122111221211121121122211112112222121221122112211122122111222111111111111111111111", "positions_angstrom": [[8.186, 2.636, 10.154], [5.072, 6.774, 6.66], [6.208, 5.488, 9.628], [8.501, 8.251, 17.873], [0.491, 0.939, 12.78], [7.881, 7.636, 6.323], [1.552, 8.604, 6.665], [4.593, 7.139, 10.182], [4.577, 5.5, 9.78], [4.148, 9.952, 6.498], [7.027, 4.737, 13.348], [4.565, 6.552, 15.406], [2.979, 3.093, 6.567], [5.317, 2.14, 11.653], [3.766, 5.393, 8.39], [9.77, 1.144, 8.755], [4.413, 2.364, 6.799], [3.65, 8.875, 13.315], [8.202, 1.289, 9.158], [4.077, 4.428, 10.852], [1.189, 4.68, 8.149], [5.832, 3.13, 6.491], [9.888, 3.285, 12.194], [2.469, 7.542, 7.53], [9.342, 5.638, 5.602], [9.941, 10.403, 14.108], [4.932, 0.574, 11.699], [9.357, 4.074, 6.048], [6.7, 7.83, 8.514], [0.802, 9.751, 7.529], [1.164, 6.62, 9.968], [0.252, 5.694, 9.01], [4.373, 0.968, 5.95], [9.897, 6.681, 8.01], [2.63, 5.498, 6.067], [7.257, 7.621, 11.066], [3.447, 0.871, 8.952], [7.816, 4.654, 11.941], [0.879, 9.74, 10.022], [5.497, 4.278, 13.107], [9.315, 9.432, 13.001], [7.42, 2.819, 6.771], [1.883, 1.278, 8.769], [3.178, 2.946, 12.808], [0.444, 3.66, 5.96], [4.423, 2.023, 8.387], [1.805, 4.212, 6.692], [0.62, 0.262, 8.768], [6.197, 10.207, 12.009], [3.784, 10.035, 8.09], [9.432, 7.019, 6.469], [6.34, 7.835, 6.937], [3.939, 0.032, 13.0], [9.739, 4.822, 9.996], [6.316, 7.122, 9.915], [5.059, 8.05, 13.281], [8.34, 2.939, 5.362], [7.462, 1.465, 7.704], [6.874, 6.227, 14.078], [3.867, 0.373, 10.456], [4.498, 3.474, 12.111], [10.388, 6.136, 16.515], [5.724, 7.28, 14.554], [3.541, 6.37, 7.115], [8.438, 3.956, 7.446], [7.78, 10.467, 9.895], [2.795, 9.296, 5.793], [8.904, 3.846, 10.989], [5.598, 9.187, 6.373], [9.132, 1.475, 14.217], [0.24, 7.899, 5.926], [10.338, 2.321, 13.39], [7.683, 3.148, 21.619], [3.385, 1.28, 15.443], [4.989, 5.217, 18.18], [8.922, 9.922, 15.496], [7.683, 10.149, 21.62], [3.845, 1.395, 22.117], [1.04, 1.898, 19.428], [1.179, 6.644, 23.212], [7.727, 1.397, 23.577], [10.211, 6.646, 21.818], [10.21, 3.145, 21.82], [7.001, 3.073, 19.637], [2.474, 4.894, 23.588], [1.18, 3.144, 23.212], [5.616, 4.238, 16.507], [2.072, 10.323, 17.733], [6.295, 5.162, 19.727], [7.726, 4.896, 23.575], [6.434, 3.143, 23.206], [3.688, 8.732, 19.977], [9.097, 4.895, 22.104], [2.76, 3.061, 19.4], [8.196, 1.37, 16.184], [8.126, 10.26, 19.375], [0.033, 1.394, 23.632], [9.734, 4.7, 17.001], [6.434, 8.743, 19.514], [5.287, 1.393, 23.638], [4.776, 0.129, 17.461], [8.95, 8.194, 20.109], [1.18, 10.143, 23.212], [0.033, 4.895, 23.634], [2.433, 6.648, 21.63], [8.84, 4.522, 19.835], [2.013, 6.405, 19.457], [1.148, 4.541, 19.209], [1.487, 1.26, 16.51], [10.209, 10.144, 21.821], [1.192, 6.243, 15.599], [3.513, 1.166, 19.98], [4.958, 10.144, 21.825], [6.434, 6.643, 23.206], [2.474, 1.397, 23.589], [5.286, 8.393, 23.637], [4.923, 10.183, 19.367], [9.097, 1.394, 22.105], [8.83, 1.743, 19.854], [2.432, 3.149, 21.629], [7.684, 6.648, 21.619], [7.387, 7.007, 19.43], [4.958, 3.168, 18.704], [2.474, 8.396, 23.586], [3.846, 8.394, 22.115], [10.146, 10.094, 18.91], [7.674, 4.851, 16.387], [5.287, 4.894, 23.637], [7.726, 8.396, 23.574], [7.804, 3.147, 17.653], [1.597, 10.309, 19.624], [10.028, 3.239, 18.732], [0.032, 8.393, 23.634], [4.958, 3.144, 21.825], [1.142, 8.252, 19.763], [6.434, 10.143, 23.207], [9.097, 8.394, 22.104], [3.354, 8.937, 14.936], [6.374, 1.103, 19.807], [6.73, 6.285, 17.586], [4.958, 6.643, 21.823], [3.845, 4.894, 22.116], [2.432, 10.15, 21.63], [3.566, 4.979, 19.932], [8.988, 6.756, 15.859], [3.318, 6.521, 17.901], [2.702, 2.798, 17.404], [10.132, 8.313, 18.75], [0.371, 6.91, 17.905], [2.35, 1.431, 13.637], [2.069, 8.249, 10.403], [8.193, 8.408, 16.128], [0.843, 10.493, 15.024], [10.098, 1.945, 17.028], [7.791, 3.977, 14.597], [4.983, 10.303, 15.58], [6.223, 1.42, 15.595], [2.544, 8.355, 12.322], [7.916, 9.419, 11.538], [0.944, 2.73, 14.507], [7.589, 0.219, 17.586], [4.698, 2.411, 16.716], [2.848, 7.217, 16.005], [6.493, 8.453, 15.467]]}, "structure_after_r2SCAN": {"cell_angstrom": [10.5, 10.5, 29.0], "elements": "O O O O O O Si O Si Si Si O O O O O Si Si Si O O O O O O Si Si Si O O O Si O O O O Si O O O O Si O O O O Si Si O O Si Si O O Si O O O O O Si Si Si Si O O O Si O O O Si O O Hf O O Hf O Hf O O O Hf O Hf O O O O Hf O Hf Hf Hf Hf O O O O O O Hf O O O Hf O Hf O O O O Hf O O Hf Hf O O O Hf O O Hf O Hf O O O Hf Hf O O O Hf Hf O O O O Hf O O O O O Al O Sc Sc Al O O O Sc O O Sc O O Sc Sc O", "tags": "10111001101101000101001001100010000101111001000010001111001111100101010121112212222122111221211121121122211112112222121221122112211122122111222111111111111111111111", "positions_angstrom": [[8.138, 2.65, 10.116], [5.072, 6.774, 6.66], [6.273, 5.395, 9.47], [8.037, 8.453, 17.533], [0.445, 1.168, 12.268], [7.881, 7.636, 6.323], [1.552, 8.604, 6.665], [4.69, 7.004, 10.21], [4.653, 5.398, 9.721], [4.148, 9.952, 6.498], [6.771, 4.6, 13.27], [4.216, 6.615, 15.481], [2.979, 3.093, 6.567], [5.412, 1.995, 11.682], [3.766, 5.393, 8.39], [9.77, 1.144, 8.755], [4.413, 2.364, 6.799], [3.494, 8.802, 13.133], [8.202, 1.289, 9.158], [4.167, 4.228, 10.679], [1.189, 4.68, 8.149], [5.832, 3.13, 6.491], [9.749, 3.522, 12.141], [2.469, 7.542, 7.53], [9.342, 5.638, 5.602], [9.582, 10.395, 14.036], [4.971, 0.446, 11.648], [9.357, 4.074, 6.048], [6.7, 7.83, 8.514], [0.802, 9.751, 7.529], [1.177, 6.587, 9.958], [0.252, 5.694, 9.01], [4.373, 0.968, 5.95], [9.897, 6.681, 8.01], [2.63, 5.498, 6.067], [7.352, 7.446, 11.01], [3.447, 0.871, 8.952], [7.556, 4.631, 11.864], [0.831, 9.718, 9.988], [5.241, 4.163, 13.06], [9.266, 9.403, 12.848], [7.42, 2.819, 6.771], [1.883, 1.278, 8.769], [3.04, 2.707, 12.459], [0.444, 3.66, 5.96], [4.423, 2.023, 8.387], [1.805, 4.212, 6.692], [0.62, 0.262, 8.768], [6.14, 9.935, 11.899], [3.784, 10.035, 8.09], [9.432, 7.019, 6.469], [6.34, 7.835, 6.937], [3.971, -0.064, 12.948], [9.624, 4.902, 9.94], [6.375, 7.008, 9.864], [4.696, 7.704, 13.102], [8.34, 2.939, 5.362], [7.462, 1.465, 7.704], [6.518, 6.046, 14.156], [3.86, 0.343, 10.44], [4.424, 3.277, 11.969], [9.99, 6.371, 16.182], [5.365, 7.2, 14.494], [3.541, 6.37, 7.115], [8.438, 3.956, 7.446], [7.741, 10.466, 9.86], [2.795, 9.296, 5.793], [8.756, 3.938, 10.912], [5.598, 9.187, 6.373], [8.965, 1.496, 13.846], [0.24, 7.899, 5.926], [10.23, 2.344, 13.089], [7.135, 3.484, 21.269], [3.05, 1.377, 15.155], [4.525, 5.518, 17.703], [8.476, 10.086, 15.244], [7.134, 10.485, 21.27], [3.296, 1.73, 21.766], [0.567, 2.209, 19.045], [0.631, 6.98, 22.862], [7.178, 1.732, 23.226], [9.663, 6.982, 21.468], [9.662, 3.481, 21.47], [6.478, 3.412, 19.293], [1.925, 5.23, 23.238], [0.631, 3.48, 22.862], [5.295, 4.37, 16.195], [1.666, 10.64, 17.406], [5.768, 5.507, 19.318], [7.178, 5.232, 23.225], [5.885, 3.479, 22.856], [3.161, 9.075, 19.637], [8.548, 5.231, 21.754], [2.283, 3.389, 19.042], [7.808, 1.71, 15.75], [7.643, 10.61, 19.006], [-0.515, 1.73, 23.282], [9.326, 4.974, 16.724], [5.945, 9.078, 19.112], [4.739, 1.729, 23.287], [4.42, 0.464, 17.159], [8.444, 8.519, 19.761], [0.631, 10.479, 22.862], [-0.516, 5.231, 23.284], [1.885, 6.983, 21.28], [8.337, 4.863, 19.51], [1.504, 6.702, 19.14], [0.653, 4.841, 18.853], [1.1, 1.609, 16.141], [9.661, 10.48, 21.471], [0.797, 6.357, 15.267], [3.026, 1.509, 19.644], [4.409, 10.48, 21.474], [5.885, 6.979, 22.855], [1.926, 1.733, 23.239], [4.738, 8.729, 23.287], [4.43, 10.51, 19.057], [8.548, 1.73, 21.754], [8.352, 2.05, 19.555], [1.883, 3.484, 21.279], [7.136, 6.984, 21.269], [6.891, 7.324, 19.071], [4.469, 3.495, 18.367], [1.926, 8.732, 23.236], [3.298, 8.73, 21.765], [9.659, 10.389, 18.531], [7.29, 5.077, 16.111], [4.738, 5.23, 23.287], [7.177, 8.731, 23.224], [7.417, 3.414, 17.402], [1.104, 10.604, 19.246], [9.532, 3.516, 18.418], [-0.516, 8.729, 23.284], [4.409, 3.48, 21.474], [0.628, 8.548, 19.432], [5.885, 10.479, 22.856], [8.549, 8.73, 21.754], [3.098, 8.974, 14.711], [5.891, 1.436, 19.443], [6.329, 6.53, 17.202], [4.41, 6.979, 21.473], [3.296, 5.23, 21.766], [1.883, 10.486, 21.28], [3.056, 5.286, 19.603], [8.626, 6.985, 15.48], [2.827, 6.824, 17.629], [2.301, 3.086, 17.025], [9.648, 8.608, 18.404], [-0.041, 7.247, 17.508], [2.142, 1.221, 13.286], [2.057, 8.249, 10.206], [7.776, 8.551, 15.81], [0.534, 10.552, 14.75], [9.68, 2.246, 16.641], [7.55, 3.818, 14.497], [4.62, 10.498, 15.28], [5.831, 1.604, 15.188], [2.351, 8.479, 12.121], [7.921, 9.287, 11.387], [0.788, 2.669, 14.288], [7.217, 0.604, 17.216], [4.314, 2.57, 16.42], [2.379, 7.385, 15.766], [6.115, 8.523, 15.153]]}, "run_times": ["melt and quench of 2 cells with the learned potential PET-MAD, 64 runs (164 atoms): 2,057 to 5,938 s each on 4 vCPUs (AMD EPYC, Intel Xeon).", "r²SCAN relaxation, 128 runs (164 atoms): 103 to 852 s each on 16 vCPUs (AMD EPYC, Intel Xeon).", "HSE06 single point, 4 runs (164 atoms): 403 to 654 s each on 16 vCPUs (AMD EPYC)."]}